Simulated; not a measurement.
{"formula": "Y5Mo2O12", "space_group": "P2_1/m", "property": "a calculation that gave no result", "of": {"calculation": "a calculation of effective masses"}, "method": {"name": "a calculation of effective masses, for the crystal as relaxed in r²SCAN+U (U = 2.7 eV on Mo)", "program": "dft"}, "notes": ["The remaining notes are on the crystal's structure and ground state.", "The gap in r²SCAN+U may be too narrow, but a U on Mo or W can also open a gap in a crystal that is really a metal.", "r²SCAN+U can choose the wrong magnetic order, or give one to a crystal that really has none.", "With a U, an order of the d orbitals can distort a crystal far more than it really does."], "caution": "The crystal's structure or ground state is in some doubt; see the notes after the results.", "structure": {"cell": {"a": 5.778, "b": 11.668, "c": 7.47, "beta": 90.04}, "sites": [["Y", "2e", 0.2452, 0.25, 0.1231], ["Y", "4f", 0.2517, 0.5552, 0.1111], ["Y", "4f", 0.2564, 0.5623, 0.6455], ["Mo", "2e", 0.0347, 0.25, 0.6267], ["Mo", "2e", 0.4845, 0.25, 0.6218], ["O", "2e", 0.2492, 0.25, 0.8274], ["O", "2e", 0.2634, 0.25, 0.4243], ["O", "2e", 0.7594, 0.25, 0.4374], ["O", "2e", 0.7591, 0.25, 0.8041], ["O", "4f", 0.0022, 0.5902, 0.3803], ["O", "4f", 0.0021, 0.5934, 0.8738], ["O", "4f", 0.4827, 0.5822, 0.3689], ["O", "4f", 0.4991, 0.5971, 0.8805]], "relaxed_in": "r²SCAN+U (U = 2.7 eV on Mo)", "starting_structure": "a calculated one from the Open Quantum Materials Database"}, "ground_state": {"method": "r²SCAN+U", "program": "dft", "energy_above_hull_meV_per_atom": 0, "magnetic_order": "antiferromagnetic"}, "notes_on_the_results": {"notes": ["It was stopped before it finished.", "The remaining notes are on the crystal's structure and ground state.", "The crystal's relaxation began in space group Pmmn with 38 atoms in the primitive cell, and didn't keep that symmetry.", "Against the structure on which the magnetic orders were first compared, the lowest one's relaxation strains the crystal by up to 1.1% and shifts atoms by up to 0.11 Å.", "A U works against bonds between atoms of Mo or W, and favours moments in their place: in our tests with r²SCAN, it removed the pairs of MoO₂'s measured structure, and took the real La₂Mo₂O₇ from 9 to 67 meV per atom above the hull. Here such atoms have moments and lie near enough to bond, so those moments, the structure and any gap may be false."]}, "run_times": {"this_calculation": ["r²SCAN+U single point with band energies (152 atoms, 24 k-points, bands at 18 k-points, spin-polarised): 23 min on 32 vCPUs (Intel Xeon).", "r²SCAN+U single point with band energies, out of memory (152 atoms, 24 k-points, bands at 60 k-points, spin-polarised): 2.6 min on 32 vCPUs (AMD EPYC).", "Together these used 14 vCPU-hours."]}}